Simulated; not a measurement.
{"formula": "Co3O5F", "space_group": "P2/m", "property": "plasma frequency and Fermi velocity", "method": {"name": "r²SCAN+U (U = 2.3 eV on Co)", "program": "The DFT code and BoltzTraP2 26.3.1", "known_error": "In our tests on 28 metals, its plasma frequencies missed the measured ones by 13% in the median and were mostly too high, most of all in the magnets Fe and FeSn, at 1.7 and 2.6 times the measured."}, "notes": ["BoltzTraP2 interpolated the bands from 912 irreducible k-points. The sums over the Fermi surface are at 300 K, without spin–orbit coupling. The plasma frequency is Drude's, unscreened. All electrons are taken to have one mean free path λ, which isn't calculated. Correlations that make electrons heavier are left out.", "These figures depend on the U, and this method can leave a real Mott insulator metallic.", "These are the figures of the magnetic order that is given, and can change much with that order.", "The remaining notes are on the crystal's structure and ground state.", "r²SCAN+U can choose the wrong magnetic order, or give one to a crystal that really has none."], "caution": "Some of these results are doubtful; see the notes after them.", "values": {"plasma_frequency_eV": 1.4, "rms_fermi_velocity_1e5_m_per_s": 1.64, "resistivity_times_mean_free_path_1e-16_ohm_m2": 45.2, "lowest_plasma_frequency_eV": 1.06, "highest_plasma_frequency_eV": 1.77, "resistivity_times_mean_free_path_along_best_axis_1e-16_ohm_m2": 33.7, "resistivity_times_mean_free_path_along_worst_axis_1e-16_ohm_m2": 68.5, "spin_polarisation_of_current_percent": -100}, "structure": {"cell": {"a": 4.396, "b": 2.843, "c": 12.607, "beta": 91.27}, "sites": [["Co", "1a", 0, 0, 0], ["Co", "1h", 0.5, 0.5, 0.5], ["Co", "2m", 0.0197, 0, 0.6608], ["Co", "2n", 0.4824, 0.5, 0.8394], ["O", "2m", 0.3262, 0, 0.4264], ["O", "2m", 0.3317, 0, 0.7601], ["O", "2m", 0.3373, 0, 0.0887], ["O", "2n", 0.1582, 0.5, 0.9257], ["O", "2n", 0.1796, 0.5, 0.5894], ["F", "2n", 0.1683, 0.5, 0.2596]], "relaxed_in": "r²SCAN+U (U = 2.3 eV on Co)", "starting_structure": "a calculated one from the Materials Project"}, "ground_state": {"method": "r²SCAN+U", "program": "dft", "energy_above_hull_meV_per_atom": 171, "magnetic_order": "ferromagnetic"}, "notes_on_the_results": {"notes": ["The plasma frequency is 1.77 eV at 15° from [101], 1.28 along b and 1.06 at 33° from a, with a root mean square of 1.40.", "The resistivity times λ is 33.7 × 10⁻¹⁶ Ω m² at 21° from [101], 45.3 along b and 68.5 at 31° from [10−1], with a harmonic mean of 45.2.", "The mean plasma frequency is 0.00 eV for the majority spin and 1.40 eV for the minority spin, which add in squares. In these sums the two spins have 0.00 and 0.25 states per eV and atom. With one relaxation time, the current's spin polarisation is 100%, in favour of the minority spin.", "In this method it has few carriers, whose number rests on a slight overlap of the bands, so these figures are only rough.", "The remaining notes are on the crystal's structure and ground state.", "The crystal comes out as a metal with its U, which suits insulators: a U favours moments, and an order of charges or orbitals that would open a gap can be missed."]}, "run_times": {"this_property": ["r²SCAN+U single point with band energies, 6 runs (18 atoms, 546 k-points, spin-polarised): from 30 s (bands at 456 k-points) to 50 s (bands at 320 k-points) on 16 vCPUs (AMD EPYC), summing to 4.1 min.", "BoltzTraP2, band interpolation and Boltzmann transport, 3 runs (18 atoms): from 4 s (8 bands, 126 irreducible k-points) to 6 s (9 bands, 912 irreducible k-points) on 4 vCPUs (Intel Xeon), summing to 15 s.", "Together these used 66 vCPU-minutes."]}}